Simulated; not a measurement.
{"formula": "Ag2ZnSn", "space_group": "P4/mmm", "property": "Mössbauer parameters", "of": {"nucleus": "119Sn"}, "method": {"name": "r²SCAN", "program": "dft", "known_error": "In our tests its isomer shifts missed 27 measured ones by 0.12 mm/s on average, and its splittings were typically a quarter off, and too large for tin(II)."}, "notes": ["The parameters are for atoms at rest. Velocities are for the γ ray of 23.87 keV. The splitting has the sign of eQVzz, for the excited level's tabulated quadrupole moment Q of −132 mb (Stone, IAEA, INDC(NDS)-0833, 2021).", "The isomer shift is against CaSnO₃ or SnO₂, from the density at the nucleus by a straight line that is fitted to the measured shifts of 27 sites. How well it ranks similar crystals hasn't been tested.", "Spin–orbit coupling is left out, which can move the gradients at and beside Sn. In our tests it moved some heavy elements' by next to nothing, and Bi's in Bi₂Se₃ by over half.", "The remaining notes are on the crystal's structure and ground state.", "r²SCAN puts grey tin, the reference for Sn, about 0.1 eV per atom too far below white tin, the metal (against the real difference in Mehl et al., arXiv:2010.07168). So a metal's formation energy can be about 0.1 eV too high for each Sn atom, as our fit to measured intermetallics also finds, with a wide scatter. That changes its energy above the hull only where elemental Sn is a competing phase."], "values": {"sites": {"Sn": {"isomer_shift_mm_per_s": 2.22, "quadrupole_splitting_mm_per_s": null}}}, "structure": {"cell": {"a": 4.157, "c": 4.272}, "sites": [["Ag", "2e", 0, 0.5, 0.5], ["Zn", "1a", 0, 0, 0], ["Sn", "1c", 0.5, 0.5, 0]], "relaxed_in": "r²SCAN", "starting_structure": "a calculated one from the Alexandria database"}, "ground_state": {"method": "r²SCAN", "program": "dft", "energy_above_hull_meV_per_atom": 124, "magnetic_order": "none"}, "notes_on_the_results": {"notes": ["At Sn the calculation gives a quadrupole splitting of 0.00 mm/s, from Vzz = +0.017 along c and η = 0 (a coarser mesh of k-points changes it by 0.01 mm/s), with Vzz in 10²¹ V/m². The mesh changes the quadrupole splitting by more than its size, so it isn't given as a value.", "By Löwdin's projections, Sn's valence shell holds 1.73 s and 3.43 p electrons, of which the p orbital along the axis of Vzz holds 1.12 electrons, and the two across it 1.16 each on average. These counts move charge from anions to cations, so they compare only between sites with like neighbours, and to about 0.03 electron. In our tests an imbalance of under 0.2 electron followed the gradient poorly. In a few test crystals an s electron was worth about +3.6 mm/s of shift, and a p electron −0.4."]}, "run_times": {"this_property": ["r²SCAN single point with electric field gradients (4 atoms, 12,996 k-points): 9 s on 16 vCPUs (AMD EPYC).", "r²SCAN single point with electric field gradients (4 atoms, 5,096 k-points): 35 s on 4 vCPUs (Intel Xeon).", "r²SCAN single point (4 atoms, 2,662 k-points): 25 s on 4 vCPUs (Intel Xeon).", "Together these used 6.4 vCPU-minutes."]}}